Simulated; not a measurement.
{"material": "amorphous Si₀.₉Ca₀.₁O₁.₉ on 4H-SiC", "family": "amorphous insulators on GaN and silicon carbide", "design": {"channel": "4H-SiC", "host": "Si", "guest": "Ca", "share": 0.1, "nitrogen": 0}, "what": "one periodic stack of amorphous Si₀.₉Ca₀.₁O₁.₉ and 4H-SiC(0001), with two interfaces", "formula": "Ca4C120H24O84Si154", "method": "Quenched from the melt with the learned potential PET-MAD, and partly relaxed in r²SCAN with the channel's inner planes held. The barriers use this stack's line-up, HSE06 edges for the channel, and dielectric-dependent PBE0 edges for the vibrating glass. The channel is two mirrored halves, whose backs are capped with hydrogen and face each other across a gap.", "check_against_measurements": {"summary": "Barriers for holes were compared with 18 photoemission values from three groups, mostly of simple oxides on GaN. A change of insulator within one group's values was 0.63 eV off, against 1.03 eV for predicting no change, but among the metal oxides alone it was hardly better than predicting no change. Barriers for electrons failed the same check (1.6 eV off, no better than no change), and oxynitrides, the interface's own dipole and the other properties are unchecked.", "properties": {"barrier for holes": {"bar": "missed, with an error in a change of 0.63 eV, where 0.5 was allowed and predicting no change gives 1.03", "least_change_taken_as_resolved": "0.65 eV"}}, "failed": {"barrier for electrons": "an error in a change of 1.63 eV, against a bar of 0.50 and 1.60 for predicting no change"}}, "known_limit": "Against 12 measured cases on GaN and SiC, ten of this method's conduction edges were within about 0.8 eV, as often high as low. MgO's was about 3 eV too low, and that of an oxide of Al and Ti 1.5 eV too high. So a change in the barrier for electrons between insulators was no better than predicting none.", "caveats": ["By our own rule, a cell is partly crystallised if its cations' strongest Bragg peak is over half a perfect crystal's. Glassy ones have 0.15 to 0.4 of it, and some lie between.", "The hybrid's gaps of these glasses can miss those of real films by about 2 eV either way. Silica's is 9.9 eV against a measured 8.9 (Afanas'ev and Stesmans, 2000), and MgO's barriers on GaN are 2.3 eV for holes and 0.1 for electrons, against a measured 1.2 and 2.8 (Supardan and colleagues, 2019)."], "against_photoemission": "This very pair wasn't compared. In the check's SiO₂ on 4H-SiC, the insulator's conduction edge over the channel's valence edge is 0.13 eV above one group's measured value, and the barrier for holes is 0.88 eV above one group's measured value. This design may miss by another amount.", "quench_ps": 13.8, "partly_crystallised": false, "strongest_bragg_peak_of_the_cations": 0.241, "barriers_ev": {"electrons": 3.054, "holes": 2.472}, "r2scan_gap_at_one_k_point_ev": 1.124, "largest_force_left_ev_angstrom": 0.047, "structure_from_learned_potential": {"lattice_angstrom": [[9.228, 5.328, 0.0], [-9.228, 5.328, 0.0], [0.0, 0.0, 46.606]], "sites_fractional": [["Si", 0.0019, 0.5064, 0.5893], ["Si", 0.1607, 0.8381, 0.5883], ["Si", 0.9953, 0.0059, 0.586], ["Si", 0.1649, 0.3389, 0.5875], ["Si", 0.3357, 0.6705, 0.5882], ["Si", 0.3319, 0.1701, 0.58], ["Si", 0.5035, 0.5065, 0.5895], ["Si", 0.6667, 0.8387, 0.5892], ["Si", 0.4966, 0.0036, 0.5879], ["Si", 0.6648, 0.3291, 0.5908], ["Si", 0.8337, 0.6804, 0.5892], ["Si", 0.833, 0.1697, 0.5853], ["C", 0.1673, 0.673, 0.5755], ["C", 0.329, 0.001, 0.5741], ["C", 0.166, 0.1719, 0.5737], ["C", 0.3337, 0.5022, 0.5751], ["C", 0.4987, 0.8383, 0.575], ["C", 0.5017, 0.3354, 0.5756], ["C", 0.667, 0.6715, 0.5744], ["C", 0.831, 0.003, 0.5727], ["C", 0.6645, 0.1682, 0.5744], ["C", 0.8304, 0.504, 0.5779], ["C", 0.999, 0.8397, 0.5738], ["C", 0.0004, 0.3406, 0.5737], ["Si", 0.1666, 0.6675, 0.5345], ["Si", 0.3323, 0.999, 0.5331], ["Si", 0.1661, 0.1676, 0.5327], ["Si", 0.3335, 0.5009, 0.5344], ["Si", 0.5002, 0.8342, 0.5344], ["Si", 0.5016, 0.3346, 0.5337], ["Si", 0.667, 0.6679, 0.5344], ["Si", 0.8321, 0.9994, 0.5333], ["Si", 0.6664, 0.1668, 0.5339], ["Si", 0.8324, 0.5004, 0.5353], ["Si", 0.999, 0.8337, 0.5337], ["Si", 0.0004, 0.3354, 0.5337], ["C", 0.1667, 0.5, 0.5206], ["C", 0.3333, 0.8333, 0.5206], ["C", 0.1667, 1.0, 0.5206], ["C", 0.3333, 0.3333, 0.5206], ["C", 0.5, 0.6667, 0.5206], ["C", 0.5, 0.1667, 0.5206], ["C", 0.6667, 0.5, 0.5206], ["C", 0.8333, 0.8333, 0.5206], ["C", 0.6667, 1.0, 0.5206], ["C", 0.8333, 0.3333, 0.5206], ["C", 0.0, 0.6667, 0.5206], ["C", 0.0, 0.1667, 0.5206], ["Si", 0.1667, 0.5, 0.48], ["Si", 0.3333, 0.8333, 0.48], ["Si", 0.1667, 1.0, 0.48], ["Si", 0.3333, 0.3333, 0.48], ["Si", 0.5, 0.6667, 0.48], ["Si", 0.5, 0.1667, 0.48], ["Si", 0.6667, 0.5, 0.48], ["Si", 0.8333, 0.8333, 0.48], ["Si", 0.6667, 1.0, 0.48], ["Si", 0.8333, 0.3333, 0.48], ["Si", 0.0, 0.6667, 0.48], ["Si", 0.0, 0.1667, 0.48], ["C", 0.1667, 0.6667, 0.4664], ["C", 0.3333, 0.0, 0.4664], ["C", 0.1667, 0.1667, 0.4664], ["C", 0.3333, 0.5, 0.4664], ["C", 0.5, 0.8333, 0.4664], ["C", 0.5, 0.3333, 0.4664], ["C", 0.6667, 0.6667, 0.4664], ["C", 0.8333, 0.0, 0.4664], ["C", 0.6667, 0.1667, 0.4664], ["C", 0.8333, 0.5, 0.4664], ["C", 0.0, 0.8333, 0.4664], ["C", 0.0, 0.3333, 0.4664], ["Si", 0.1667, 0.6667, 0.4259], ["Si", 0.3333, 0.0, 0.4259], ["Si", 0.1667, 0.1667, 0.4259], ["Si", 0.3333, 0.5, 0.4259], ["Si", 0.5, 0.8333, 0.4259], ["Si", 0.5, 0.3333, 0.4259], ["Si", 0.6667, 0.6667, 0.4259], ["Si", 0.8333, 0.0, 0.4259], ["Si", 0.6667, 0.1667, 0.4259], ["Si", 0.8333, 0.5, 0.4259], ["Si", 0.0, 0.8333, 0.4259], ["Si", 0.0, 0.3333, 0.4259], ["C", 1.0, 0.5, 0.4125], ["C", 0.1667, 0.8333, 0.4125], ["C", 0.0, 0.0, 0.4125], ["C", 0.1667, 0.3333, 0.4125], ["C", 0.3333, 0.6667, 0.4125], ["C", 0.3333, 0.1667, 0.4125], ["C", 0.5, 0.5, 0.4125], ["C", 0.6667, 0.8333, 0.4125], ["C", 0.5, 1.0, 0.4125], ["C", 0.6667, 0.3333, 0.4125], ["C", 0.8333, 0.6667, 0.4125], ["C", 0.8333, 0.1667, 0.4125], ["Si", 1.0, 0.5, 0.3719], ["Si", 0.1667, 0.8333, 0.3719], ["Si", 0.0, 0.0, 0.3719], ["Si", 0.1667, 0.3333, 0.3719], ["Si", 0.3333, 0.6667, 0.3719], ["Si", 0.3333, 0.1667, 0.3719], ["Si", 0.5, 0.5, 0.3719], ["Si", 0.6667, 0.8333, 0.3719], ["Si", 0.5, 1.0, 0.3719], ["Si", 0.6667, 0.3333, 0.3719], ["Si", 0.8333, 0.6667, 0.3719], ["Si", 0.8333, 0.1667, 0.3719], ["C", 0.1667, 0.6667, 0.3584], ["C", 0.3333, 0.0, 0.3584], ["C", 0.1667, 0.1667, 0.3584], ["C", 0.3333, 0.5, 0.3584], ["C", 0.5, 0.8333, 0.3584], ["C", 0.5, 0.3333, 0.3584], ["C", 0.6667, 0.6667, 0.3584], ["C", 0.8333, 0.0, 0.3584], ["C", 0.6667, 0.1667, 0.3584], ["C", 0.8333, 0.5, 0.3584], ["C", 0.0, 0.8333, 0.3584], ["C", 0.0, 0.3333, 0.3584], ["H", 0.1667, 0.6667, 0.3354], ["H", 0.3333, 0.0, 0.3354], ["H", 0.1667, 0.1667, 0.3354], ["H", 0.3333, 0.5, 0.3354], ["H", 0.5, 0.8333, 0.3354], ["H", 0.5, 0.3333, 0.3354], ["H", 0.6667, 0.6667, 0.3354], ["H", 0.8333, 0.0, 0.3354], ["H", 0.6667, 0.1667, 0.3354], ["H", 0.8333, 0.5, 0.3354], ["H", 0.0, 0.8333, 0.3354], ["H", 0.0, 0.3333, 0.3354], ["Si", 0.9958, 0.4943, 0.9994], ["Si", 0.1553, 0.8246, 0.9966], ["Si", 0.0065, 0.0063, 0.9999], ["Si", 0.1707, 0.3388, 0.0016], ["Si", 0.3455, 0.6709, 0.9978], ["Si", 0.3312, 0.1664, 0.0008], ["Si", 0.5007, 0.4937, 0.0003], ["Si", 0.6776, 0.8322, 0.999], ["Si", 0.508, 0.011, 0.9957], ["Si", 0.6693, 0.3381, 0.0024], ["Si", 0.8281, 0.6644, 0.0011], ["Si", 0.8399, 0.1685, 0.001], ["C", 0.1692, 0.6648, 0.0102], ["C", 0.3313, 0.9953, 0.0102], ["C", 0.169, 0.1706, 0.0147], ["C", 0.3391, 0.5038, 0.0134], ["C", 0.5088, 0.8418, 0.0106], ["C", 0.4986, 0.3295, 0.0148], ["C", 0.6627, 0.6624, 0.0146], ["C", 0.8381, 0.0016, 0.0134], ["C", 0.6706, 0.1696, 0.0129], ["C", 0.8367, 0.5029, 0.0146], ["C", 0.9986, 0.8342, 0.0129], ["C", 0.0028, 0.3352, 0.0146], ["Si", 0.1673, 0.6665, 0.0527], ["Si", 0.3329, 0.9982, 0.0527], ["Si", 0.1668, 0.1673, 0.0546], ["Si", 0.3348, 0.5013, 0.054], ["Si", 0.5018, 0.8355, 0.0526], ["Si", 0.4994, 0.3328, 0.0547], ["Si", 0.6655, 0.6658, 0.0543], ["Si", 0.8342, 1.0, 0.0539], ["Si", 0.6667, 0.1663, 0.0538], ["Si", 0.8343, 0.5007, 0.0545], ["Si", 0.0001, 0.8337, 0.0536], ["Si", 0.0004, 0.3338, 0.0545], ["C", 0.1667, 0.5, 0.0674], ["C", 0.3333, 0.8333, 0.0674], ["C", 0.1667, 1.0, 0.0674], ["C", 0.3333, 0.3333, 0.0674], ["C", 0.5, 0.6667, 0.0674], ["C", 0.5, 0.1667, 0.0674], ["C", 0.6667, 0.5, 0.0674], ["C", 0.8333, 0.8333, 0.0674], ["C", 0.6667, 1.0, 0.0674], ["C", 0.8333, 0.3333, 0.0674], ["C", 0.0, 0.6667, 0.0674], ["C", 0.0, 0.1667, 0.0674], ["Si", 0.1667, 0.5, 0.108], ["Si", 0.3333, 0.8333, 0.108], ["Si", 0.1667, 1.0, 0.108], ["Si", 0.3333, 0.3333, 0.108], ["Si", 0.5, 0.6667, 0.108], ["Si", 0.5, 0.1667, 0.108], ["Si", 0.6667, 0.5, 0.108], ["Si", 0.8333, 0.8333, 0.108], ["Si", 0.6667, 1.0, 0.108], ["Si", 0.8333, 0.3333, 0.108], ["Si", 0.0, 0.6667, 0.108], ["Si", 0.0, 0.1667, 0.108], ["C", 0.1667, 0.6667, 0.1216], ["C", 0.3333, 0.0, 0.1216], ["C", 0.1667, 0.1667, 0.1216], ["C", 0.3333, 0.5, 0.1216], ["C", 0.5, 0.8333, 0.1216], ["C", 0.5, 0.3333, 0.1216], ["C", 0.6667, 0.6667, 0.1216], ["C", 0.8333, 0.0, 0.1216], ["C", 0.6667, 0.1667, 0.1216], ["C", 0.8333, 0.5, 0.1216], ["C", 0.0, 0.8333, 0.1216], ["C", 0.0, 0.3333, 0.1216], ["Si", 0.1667, 0.6667, 0.1621], ["Si", 0.3333, 0.0, 0.1621], ["Si", 0.1667, 0.1667, 0.1621], ["Si", 0.3333, 0.5, 0.1621], ["Si", 0.5, 0.8333, 0.1621], ["Si", 0.5, 0.3333, 0.1621], ["Si", 0.6667, 0.6667, 0.1621], ["Si", 0.8333, 0.0, 0.1621], ["Si", 0.6667, 0.1667, 0.1621], ["Si", 0.8333, 0.5, 0.1621], ["Si", 0.0, 0.8333, 0.1621], ["Si", 0.0, 0.3333, 0.1621], ["C", 1.0, 0.5, 0.1755], ["C", 0.1667, 0.8333, 0.1755], ["C", 0.0, 0.0, 0.1755], ["C", 0.1667, 0.3333, 0.1755], ["C", 0.3333, 0.6667, 0.1755], ["C", 0.3333, 0.1667, 0.1755], ["C", 0.5, 0.5, 0.1755], ["C", 0.6667, 0.8333, 0.1755], ["C", 0.5, 1.0, 0.1755], ["C", 0.6667, 0.3333, 0.1755], ["C", 0.8333, 0.6667, 0.1755], ["C", 0.8333, 0.1667, 0.1755], ["Si", 1.0, 0.5, 0.2161], ["Si", 0.1667, 0.8333, 0.2161], ["Si", 0.0, 0.0, 0.2161], ["Si", 0.1667, 0.3333, 0.2161], ["Si", 0.3333, 0.6667, 0.2161], ["Si", 0.3333, 0.1667, 0.2161], ["Si", 0.5, 0.5, 0.2161], ["Si", 0.6667, 0.8333, 0.2161], ["Si", 0.5, 1.0, 0.2161], ["Si", 0.6667, 0.3333, 0.2161], ["Si", 0.8333, 0.6667, 0.2161], ["Si", 0.8333, 0.1667, 0.2161], ["C", 0.1667, 0.6667, 0.2296], ["C", 0.3333, 0.0, 0.2296], ["C", 0.1667, 0.1667, 0.2296], ["C", 0.3333, 0.5, 0.2296], ["C", 0.5, 0.8333, 0.2296], ["C", 0.5, 0.3333, 0.2296], ["C", 0.6667, 0.6667, 0.2296], ["C", 0.8333, 0.0, 0.2296], ["C", 0.6667, 0.1667, 0.2296], ["C", 0.8333, 0.5, 0.2296], ["C", 0.0, 0.8333, 0.2296], ["C", 0.0, 0.3333, 0.2296], ["H", 0.1667, 0.6667, 0.2526], ["H", 0.3333, 0.0, 0.2526], ["H", 0.1667, 0.1667, 0.2526], ["H", 0.3333, 0.5, 0.2526], ["H", 0.5, 0.8333, 0.2526], ["H", 0.5, 0.3333, 0.2526], ["H", 0.6667, 0.6667, 0.2526], ["H", 0.8333, 0.0, 0.2526], ["H", 0.6667, 0.1667, 0.2526], ["H", 0.8333, 0.5, 0.2526], ["H", 0.0, 0.8333, 0.2526], ["H", 0.0, 0.3333, 0.2526], ["O", 0.8606, 0.7304, 0.624], ["O", 0.4926, 0.7761, 0.6703], ["O", 0.5953, 0.7106, 0.9231], ["O", 0.6652, 0.0124, 0.7613], ["O", 0.8591, 0.1792, 0.9662], ["O", 0.0846, 0.8606, 0.8543], ["Si", 0.4031, 0.3684, 0.7456], ["O", 0.1754, 0.9827, 0.9235], ["O", 0.3236, 0.5015, 0.9205], ["O", 0.0374, 0.0303, 0.9652], ["Si", 0.1821, 0.3637, 0.9324], ["O", 0.5763, 0.0028, 0.8156], ["Si", 0.5493, 0.6792, 0.7769], ["O", 0.6202, 0.2166, 0.7791], ["O", 0.0008, 0.7281, 0.7603], ["Si", 0.7958, 0.7918, 0.8172], ["Si", 0.3374, 0.6545, 0.6572], ["O", 0.8494, 0.1742, 0.6199], ["Si", 0.9011, 0.3167, 0.945], ["Si", 0.0606, 0.4522, 0.8574], ["Si", 0.1406, 0.7729, 0.8743], ["O", 0.2278, 0.2171, 0.6777], ["O", 0.5146, 0.3427, 0.8089], ["O", 0.7363, 0.4928, 0.7683], ["O", 0.8396, 0.2013, 0.8015], ["O", 0.0152, 0.518, 0.624], ["O", 0.9637, 0.4603, 0.7737], ["O", 0.9056, 0.5023, 0.7246], ["O", 0.9644, 0.6667, 0.6643], ["Si", 0.5027, 0.8976, 0.7476], ["O", 0.1835, 0.2208, 0.9217], ["O", 0.1091, 0.7942, 0.9622], ["O", 0.463, 0.1774, 0.6691], ["O", 0.0617, 0.7225, 0.9052], ["O", 0.7434, 0.9477, 0.6935], ["O", 0.4835, 0.5105, 0.7663], ["Si", 0.7344, 0.711, 0.9413], ["Si", 0.9182, 0.3815, 0.8039], ["Si", 0.4308, 0.6661, 0.9309], ["O", 0.6718, 0.8418, 0.6229], ["O", 0.5015, 0.4687, 0.9649], ["O", 0.2029, 0.6715, 0.6667], ["Si", 0.9875, 0.1714, 0.6343], ["O", 0.3884, 0.7653, 0.912], ["Si", 0.1075, 0.9957, 0.835], ["O", 0.3774, 0.6753, 0.9634], ["O", 0.3769, 0.9013, 0.7638], ["O", 0.5179, 0.5058, 0.6231], ["Si", 0.4454, 0.8881, 0.888], ["Si", 0.2503, 0.3102, 0.8545], ["O", 0.0078, 0.0734, 0.7132], ["Si", 0.34, 0.2502, 0.8032], ["O", 0.312, 0.3989, 0.7212], ["Si", 0.5893, 0.9359, 0.6855], ["O", 0.1204, 0.624, 0.8612], ["O", 0.2679, 0.3322, 0.8191], ["Si", 0.5836, 0.1465, 0.9304], ["O", 0.0612, 0.4336, 0.8223], ["Ca", 0.6344, 0.4872, 0.8704], ["O", 0.8019, 0.6458, 0.967], ["O", 0.9622, 0.4214, 0.6758], ["Si", 0.8558, 0.3693, 0.7034], ["Si", 0.5646, 0.8551, 0.8283], ["O", 0.2209, 0.0145, 0.7138], ["Si", 0.5854, 0.4027, 0.9446], ["Si", 0.0351, 0.5669, 0.6577], ["Si", 0.6716, 0.1045, 0.7888], ["O", 0.176, 0.3995, 0.867], ["Si", 0.908, 0.5612, 0.7572], ["O", 0.7004, 0.3402, 0.6916], ["O", 0.3427, 0.6651, 0.6227], ["O", 0.5119, 0.8419, 0.8612], ["O", 0.9028, 0.3337, 0.8673], ["O", 0.8931, 0.8091, 0.9256], ["O", 0.1451, 0.8505, 0.6232], ["O", 0.7353, 0.898, 0.8315], ["O", 0.1772, 0.3527, 0.9671], ["O", 0.5275, 0.0461, 0.9602], ["O", 0.4849, 0.7158, 0.8068], ["Ca", 0.6482, 0.674, 0.6536], ["O", 0.5095, 0.7466, 0.7496], ["O", 0.9614, 0.1685, 0.6674], ["O", 0.9985, 0.0345, 0.6205], ["O", 0.3986, 0.3451, 0.8679], ["O", 0.8545, 0.2216, 0.7135], ["O", 0.4922, 0.3046, 0.7273], ["O", 0.3098, 0.5, 0.6685], ["O", 0.788, 0.4061, 0.8173], ["O", 0.5541, 0.0427, 0.9026], ["O", 0.6517, 0.2936, 0.6257], ["O", 0.9649, 0.4632, 0.9648], ["Si", 0.5369, 0.3063, 0.6937], ["O", 0.0308, 0.3509, 0.9228], ["Si", 0.181, 0.1052, 0.9442], ["O", 0.1098, 0.1293, 0.854], ["Si", 0.3299, 0.384, 0.6867], ["O", 0.3193, 0.1708, 0.9659], ["O", 0.72, 0.7498, 0.7851], ["O", 0.7564, 0.2601, 0.9265], ["O", 0.5056, 0.9385, 0.7135], ["O", 0.2527, 0.0783, 0.8141], ["Si", 0.8904, 0.1049, 0.6985], ["Ca", 0.8859, 0.1359, 0.8498], ["Ca", 0.1967, 0.9391, 0.7585], ["O", 0.1367, 0.3131, 0.6222], ["O", 0.6652, 0.3512, 0.9679], ["O", 0.5035, 0.4329, 0.6814], ["O", 0.3094, 0.8947, 0.8756], ["O", 0.0393, 0.9369, 0.6677], ["O", 0.6769, 0.5359, 0.9227], ["Si", 0.5598, 0.1467, 0.6461], ["O", 0.7522, 0.6584, 0.8375], ["O", 0.3093, 0.2371, 0.7685], ["Si", 0.663, 0.3729, 0.7932], ["O", 0.7151, 0.8242, 0.9658], ["Si", 0.0097, 0.8109, 0.6453], ["Si", 0.1303, 0.0564, 0.6941], ["Si", 0.0492, 0.8181, 0.9309], ["O", 0.6352, 0.0741, 0.6647], ["O", 0.9676, 0.922, 0.8137], ["O", 0.4722, 0.0199, 0.6221], ["O", 0.5129, 0.2525, 0.9251]]}, "structure_after_r2scan": {"lattice_angstrom": [[9.228, 5.328, 0.0], [-9.228, 5.328, 0.0], [0.0, 0.0, 46.606]], "sites_fractional": [["Si", 0.0016, 0.5027, 0.5894], ["Si", 0.1608, 0.8343, 0.5883], ["Si", 0.9957, 0.0028, 0.5861], ["Si", 0.1648, 0.336, 0.5876], ["Si", 0.3351, 0.6666, 0.5888], ["Si", 0.3318, 0.168, 0.5806], ["Si", 0.5035, 0.5035, 0.5899], ["Si", 0.6667, 0.8358, 0.5896], ["Si", 0.4963, 0.0003, 0.588], ["Si", 0.6644, 0.3256, 0.5912], ["Si", 0.8337, 0.6764, 0.5892], ["Si", 0.833, 0.1667, 0.5859], ["C", 0.1673, 0.6697, 0.5757], ["C", 0.3288, 0.9986, 0.5743], ["C", 0.1661, 0.1694, 0.5736], ["C", 0.3337, 0.4998, 0.5753], ["C", 0.498, 0.8349, 0.5753], ["C", 0.502, 0.3333, 0.5758], ["C", 0.6671, 0.6689, 0.5746], ["C", 0.831, 0.0005, 0.5729], ["C", 0.6647, 0.1654, 0.5746], ["C", 0.8304, 0.5011, 0.5782], ["C", 0.9991, 0.8368, 0.5739], ["C", 0.9998, 0.3377, 0.5739], ["Si", 0.1667, 0.6669, 0.5346], ["Si", 0.3321, 0.9987, 0.5332], ["Si", 0.1662, 0.1672, 0.5329], ["Si", 0.3335, 0.5003, 0.5345], ["Si", 0.5002, 0.8336, 0.5346], ["Si", 0.5014, 0.334, 0.5339], ["Si", 0.667, 0.6675, 0.5346], ["Si", 0.832, 0.9989, 0.5335], ["Si", 0.6666, 0.1663, 0.5341], ["Si", 0.8322, 0.4996, 0.5354], ["Si", 0.999, 0.8333, 0.5338], ["Si", 0.0004, 0.335, 0.5339], ["C", 0.1667, 0.5, 0.5206], ["C", 0.3333, 0.8333, 0.5206], ["C", 0.1667, 1.0, 0.5206], ["C", 0.3333, 0.3333, 0.5206], ["C", 0.5, 0.6667, 0.5206], ["C", 0.5, 0.1667, 0.5206], ["C", 0.6667, 0.5, 0.5206], ["C", 0.8333, 0.8333, 0.5206], ["C", 0.6667, 1.0, 0.5206], ["C", 0.8333, 0.3333, 0.5206], ["C", 0.0, 0.6667, 0.5206], ["C", 0.0, 0.1667, 0.5206], ["Si", 0.1667, 0.5, 0.48], ["Si", 0.3333, 0.8333, 0.48], ["Si", 0.1667, 1.0, 0.48], ["Si", 0.3333, 0.3333, 0.48], ["Si", 0.5, 0.6667, 0.48], ["Si", 0.5, 0.1667, 0.48], ["Si", 0.6667, 0.5, 0.48], ["Si", 0.8333, 0.8333, 0.48], ["Si", 0.6667, 1.0, 0.48], ["Si", 0.8333, 0.3333, 0.48], ["Si", 0.0, 0.6667, 0.48], ["Si", 0.0, 0.1667, 0.48], ["C", 0.1667, 0.6667, 0.4664], ["C", 0.3333, 0.0, 0.4664], ["C", 0.1667, 0.1667, 0.4664], ["C", 0.3333, 0.5, 0.4664], ["C", 0.5, 0.8333, 0.4664], ["C", 0.5, 0.3333, 0.4664], ["C", 0.6667, 0.6667, 0.4664], ["C", 0.8333, 0.0, 0.4664], ["C", 0.6667, 0.1667, 0.4664], ["C", 0.8333, 0.5, 0.4664], ["C", 0.0, 0.8333, 0.4664], ["C", 0.0, 0.3333, 0.4664], ["Si", 0.1667, 0.6667, 0.4259], ["Si", 0.3333, 0.0, 0.4259], ["Si", 0.1667, 0.1667, 0.4259], ["Si", 0.3333, 0.5, 0.4259], ["Si", 0.5, 0.8333, 0.4259], ["Si", 0.5, 0.3333, 0.4259], ["Si", 0.6667, 0.6667, 0.4259], ["Si", 0.8333, 0.0, 0.4259], ["Si", 0.6667, 0.1667, 0.4259], ["Si", 0.8333, 0.5, 0.4259], ["Si", 0.0, 0.8333, 0.4259], ["Si", 0.0, 0.3333, 0.4259], ["C", 1.0, 0.5, 0.4125], ["C", 0.1667, 0.8333, 0.4125], ["C", 0.0, 0.0, 0.4125], ["C", 0.1667, 0.3333, 0.4125], ["C", 0.3333, 0.6667, 0.4125], ["C", 0.3333, 0.1667, 0.4125], ["C", 0.5, 0.5, 0.4125], ["C", 0.6667, 0.8333, 0.4125], ["C", 0.5, 1.0, 0.4125], ["C", 0.6667, 0.3333, 0.4125], ["C", 0.8333, 0.6667, 0.4125], ["C", 0.8333, 0.1667, 0.4125], ["Si", 1.0, 0.5, 0.3719], ["Si", 0.1667, 0.8333, 0.3719], ["Si", 0.0, 0.0, 0.3719], ["Si", 0.1667, 0.3333, 0.3719], ["Si", 0.3333, 0.6667, 0.3719], ["Si", 0.3333, 0.1667, 0.3719], ["Si", 0.5, 0.5, 0.3719], ["Si", 0.6667, 0.8333, 0.3719], ["Si", 0.5, 1.0, 0.3719], ["Si", 0.6667, 0.3333, 0.3719], ["Si", 0.8333, 0.6667, 0.3719], ["Si", 0.8333, 0.1667, 0.3719], ["C", 0.1667, 0.6667, 0.3584], ["C", 0.3333, 0.0, 0.3584], ["C", 0.1667, 0.1667, 0.3584], ["C", 0.3333, 0.5, 0.3584], ["C", 0.5, 0.8333, 0.3584], ["C", 0.5, 0.3333, 0.3584], ["C", 0.6667, 0.6667, 0.3584], ["C", 0.8333, 0.0, 0.3584], ["C", 0.6667, 0.1667, 0.3584], ["C", 0.8333, 0.5, 0.3584], ["C", 0.0, 0.8333, 0.3584], ["C", 0.0, 0.3333, 0.3584], ["H", 0.1667, 0.6667, 0.3354], ["H", 0.3333, 0.0, 0.3354], ["H", 0.1667, 0.1667, 0.3354], ["H", 0.3333, 0.5, 0.3354], ["H", 0.5, 0.8333, 0.3354], ["H", 0.5, 0.3333, 0.3354], ["H", 0.6667, 0.6667, 0.3354], ["H", 0.8333, 0.0, 0.3354], ["H", 0.6667, 0.1667, 0.3354], ["H", 0.8333, 0.5, 0.3354], ["H", 0.0, 0.8333, 0.3354], ["H", 0.0, 0.3333, 0.3354], ["Si", 0.9939, 0.4919, 0.9995], ["Si", 0.1541, 0.8224, 0.997], ["Si", 0.0048, 0.0035, 0.0002], ["Si", 0.1688, 0.3362, 0.0018], ["Si", 0.3433, 0.6673, 0.9983], ["Si", 0.3297, 0.164, 0.001], ["Si", 0.4991, 0.4915, 0.0006], ["Si", 0.6758, 0.8303, 0.9991], ["Si", 0.506, 0.008, 0.9961], ["Si", 0.6678, 0.3356, 0.0027], ["Si", 0.8272, 0.6626, 0.0013], ["Si", 0.8383, 0.1663, 0.0012], ["C", 0.1679, 0.6625, 0.0102], ["C", 0.3301, 0.9935, 0.0103], ["C", 0.1678, 0.1687, 0.0147], ["C", 0.3372, 0.5009, 0.0137], ["C", 0.507, 0.8393, 0.0106], ["C", 0.4973, 0.3273, 0.0149], ["C", 0.6616, 0.6608, 0.0147], ["C", 0.8365, 0.9996, 0.0134], ["C", 0.6692, 0.1673, 0.013], ["C", 0.8354, 0.5011, 0.0147], ["C", 0.9974, 0.832, 0.0131], ["C", 0.0014, 0.333, 0.0147], ["Si", 0.1669, 0.6658, 0.0527], ["Si", 0.3326, 0.9978, 0.0527], ["Si", 0.1666, 0.167, 0.0545], ["Si", 0.3346, 0.5006, 0.054], ["Si", 0.5016, 0.8351, 0.0526], ["Si", 0.499, 0.3323, 0.0547], ["Si", 0.6651, 0.6654, 0.0543], ["Si", 0.834, 0.9997, 0.0539], ["Si", 0.6665, 0.166, 0.0538], ["Si", 0.8341, 0.5004, 0.0545], ["Si", 0.9996, 0.8332, 0.0537], ["Si", 0.0002, 0.3334, 0.0544], ["C", 0.1667, 0.5, 0.0674], ["C", 0.3333, 0.8333, 0.0674], ["C", 0.1667, 1.0, 0.0674], ["C", 0.3333, 0.3333, 0.0674], ["C", 0.5, 0.6667, 0.0674], ["C", 0.5, 0.1667, 0.0674], ["C", 0.6667, 0.5, 0.0674], ["C", 0.8333, 0.8333, 0.0674], ["C", 0.6667, 1.0, 0.0674], ["C", 0.8333, 0.3333, 0.0674], ["C", 0.0, 0.6667, 0.0674], ["C", 0.0, 0.1667, 0.0674], ["Si", 0.1667, 0.5, 0.108], ["Si", 0.3333, 0.8333, 0.108], ["Si", 0.1667, 1.0, 0.108], ["Si", 0.3333, 0.3333, 0.108], ["Si", 0.5, 0.6667, 0.108], ["Si", 0.5, 0.1667, 0.108], ["Si", 0.6667, 0.5, 0.108], ["Si", 0.8333, 0.8333, 0.108], ["Si", 0.6667, 1.0, 0.108], ["Si", 0.8333, 0.3333, 0.108], ["Si", 0.0, 0.6667, 0.108], ["Si", 0.0, 0.1667, 0.108], ["C", 0.1667, 0.6667, 0.1216], ["C", 0.3333, 0.0, 0.1216], ["C", 0.1667, 0.1667, 0.1216], ["C", 0.3333, 0.5, 0.1216], ["C", 0.5, 0.8333, 0.1216], ["C", 0.5, 0.3333, 0.1216], ["C", 0.6667, 0.6667, 0.1216], ["C", 0.8333, 0.0, 0.1216], ["C", 0.6667, 0.1667, 0.1216], ["C", 0.8333, 0.5, 0.1216], ["C", 0.0, 0.8333, 0.1216], ["C", 0.0, 0.3333, 0.1216], ["Si", 0.1667, 0.6667, 0.1621], ["Si", 0.3333, 0.0, 0.1621], ["Si", 0.1667, 0.1667, 0.1621], ["Si", 0.3333, 0.5, 0.1621], ["Si", 0.5, 0.8333, 0.1621], ["Si", 0.5, 0.3333, 0.1621], ["Si", 0.6667, 0.6667, 0.1621], ["Si", 0.8333, 0.0, 0.1621], ["Si", 0.6667, 0.1667, 0.1621], ["Si", 0.8333, 0.5, 0.1621], ["Si", 0.0, 0.8333, 0.1621], ["Si", 0.0, 0.3333, 0.1621], ["C", 1.0, 0.5, 0.1755], ["C", 0.1667, 0.8333, 0.1755], ["C", 0.0, 0.0, 0.1755], ["C", 0.1667, 0.3333, 0.1755], ["C", 0.3333, 0.6667, 0.1755], ["C", 0.3333, 0.1667, 0.1755], ["C", 0.5, 0.5, 0.1755], ["C", 0.6667, 0.8333, 0.1755], ["C", 0.5, 1.0, 0.1755], ["C", 0.6667, 0.3333, 0.1755], ["C", 0.8333, 0.6667, 0.1755], ["C", 0.8333, 0.1667, 0.1755], ["Si", 1.0, 0.5, 0.2161], ["Si", 0.1667, 0.8333, 0.2161], ["Si", 0.0, 0.0, 0.2161], ["Si", 0.1667, 0.3333, 0.2161], ["Si", 0.3333, 0.6667, 0.2161], ["Si", 0.3333, 0.1667, 0.2161], ["Si", 0.5, 0.5, 0.2161], ["Si", 0.6667, 0.8333, 0.2161], ["Si", 0.5, 1.0, 0.2161], ["Si", 0.6667, 0.3333, 0.2161], ["Si", 0.8333, 0.6667, 0.2161], ["Si", 0.8333, 0.1667, 0.2161], ["C", 0.1667, 0.6667, 0.2296], ["C", 0.3333, 0.0, 0.2296], ["C", 0.1667, 0.1667, 0.2296], ["C", 0.3333, 0.5, 0.2296], ["C", 0.5, 0.8333, 0.2296], ["C", 0.5, 0.3333, 0.2296], ["C", 0.6667, 0.6667, 0.2296], ["C", 0.8333, 0.0, 0.2296], ["C", 0.6667, 0.1667, 0.2296], ["C", 0.8333, 0.5, 0.2296], ["C", 0.0, 0.8333, 0.2296], ["C", 0.0, 0.3333, 0.2296], ["H", 0.1667, 0.6667, 0.2526], ["H", 0.3333, 0.0, 0.2526], ["H", 0.1667, 0.1667, 0.2526], ["H", 0.3333, 0.5, 0.2526], ["H", 0.5, 0.8333, 0.2526], ["H", 0.5, 0.3333, 0.2526], ["H", 0.6667, 0.6667, 0.2526], ["H", 0.8333, 0.0, 0.2526], ["H", 0.6667, 0.1667, 0.2526], ["H", 0.8333, 0.5, 0.2526], ["H", 0.0, 0.8333, 0.2526], ["H", 0.0, 0.3333, 0.2526], ["O", 0.86, 0.7226, 0.6242], ["O", 0.4899, 0.7637, 0.6705], ["O", 0.5915, 0.7033, 0.9237], ["O", 0.6713, 0.9833, 0.763], ["O", 0.8569, 0.1754, 0.9664], ["O", 0.0723, 0.8182, 0.8531], ["Si", 0.3924, 0.3435, 0.7467], ["O", 0.1714, 0.9749, 0.9236], ["O", 0.3203, 0.4947, 0.9205], ["O", 0.0348, 0.0242, 0.9654], ["Si", 0.1781, 0.3573, 0.9326], ["O", 0.5765, 0.9773, 0.8164], ["Si", 0.5386, 0.6502, 0.7787], ["O", 0.6282, 0.1895, 0.7792], ["O", 0.0028, 0.6989, 0.7641], ["Si", 0.784, 0.7576, 0.8192], ["Si", 0.3349, 0.6399, 0.6577], ["O", 0.8503, 0.1695, 0.6206], ["Si", 0.8978, 0.3119, 0.9451], ["Si", 0.0591, 0.4204, 0.8589], ["Si", 0.1323, 0.7429, 0.8757], ["O", 0.2307, 0.2032, 0.6785], ["O", 0.5053, 0.3016, 0.8079], ["O", 0.7341, 0.4657, 0.7697], ["O", 0.8426, 0.1734, 0.8044], ["O", 0.0138, 0.5098, 0.6243], ["O", 0.9548, 0.4248, 0.7752], ["O", 0.9114, 0.4836, 0.7262], ["O", 0.964, 0.6563, 0.6645], ["Si", 0.5083, 0.8757, 0.7487], ["O", 0.1787, 0.2137, 0.9223], ["O", 0.1055, 0.7894, 0.9627], ["O", 0.4635, 0.1681, 0.6694], ["O", 0.0547, 0.7085, 0.9068], ["O", 0.7469, 0.9341, 0.6914], ["O", 0.4709, 0.4811, 0.7685], ["Si", 0.7321, 0.7073, 0.9418], ["Si", 0.9159, 0.3537, 0.8064], ["Si", 0.4271, 0.6581, 0.9317], ["O", 0.6719, 0.8367, 0.6233], ["O", 0.499, 0.4646, 0.9651], ["O", 0.199, 0.6533, 0.6679], ["Si", 0.9893, 0.1668, 0.6344], ["O", 0.3845, 0.7601, 0.9139], ["Si", 0.0988, 0.9587, 0.8351], ["O", 0.3769, 0.6673, 0.9642], ["O", 0.3832, 0.883, 0.7644], ["O", 0.5187, 0.5019, 0.6235], ["Si", 0.4385, 0.8767, 0.8888], ["Si", 0.2455, 0.2733, 0.8555], ["O", 0.0077, 0.0581, 0.7133], ["Si", 0.3304, 0.2142, 0.8031], ["O", 0.3068, 0.3807, 0.7222], ["Si", 0.5911, 0.9237, 0.6854], ["O", 0.1162, 0.5891, 0.8669], ["O", 0.2616, 0.2959, 0.8202], ["Si", 0.5791, 0.1398, 0.9305], ["O", 0.0643, 0.4238, 0.8237], ["Ca", 0.6259, 0.4596, 0.8733], ["O", 0.7993, 0.6424, 0.9672], ["O", 0.9545, 0.4071, 0.6758], ["Si", 0.855, 0.3529, 0.7043], ["Si", 0.5553, 0.8276, 0.8299], ["O", 0.2167, 0.9921, 0.7136], ["Si", 0.5826, 0.3979, 0.9451], ["Si", 0.0318, 0.5538, 0.658], ["Si", 0.6775, 0.0779, 0.7902], ["O", 0.1726, 0.3644, 0.8677], ["Si", 0.907, 0.5326, 0.7594], ["O", 0.6979, 0.3247, 0.6942], ["O", 0.3397, 0.6559, 0.6233], ["O", 0.5033, 0.8243, 0.8626], ["O", 0.9004, 0.2951, 0.8668], ["O", 0.89, 0.8044, 0.9256], ["O", 0.1444, 0.841, 0.6234], ["O", 0.7215, 0.8598, 0.8344], ["O", 0.1744, 0.3503, 0.9672], ["O", 0.5247, 0.0415, 0.9604], ["O", 0.4737, 0.688, 0.8084], ["Ca", 0.6507, 0.6703, 0.6539], ["O", 0.5057, 0.7203, 0.7509], ["O", 0.9685, 0.1621, 0.6676], ["O", 0.9997, 0.0298, 0.6207], ["O", 0.394, 0.3092, 0.8689], ["O", 0.8541, 0.2043, 0.7136], ["O", 0.4842, 0.2835, 0.7282], ["O", 0.3107, 0.487, 0.6694], ["O", 0.7817, 0.3746, 0.8187], ["O", 0.5451, 0.0344, 0.9026], ["O", 0.6518, 0.2871, 0.6262], ["O", 0.9601, 0.4576, 0.965], ["Si", 0.5351, 0.2925, 0.6949], ["O", 0.0279, 0.3469, 0.9228], ["Si", 0.1775, 0.0977, 0.9444], ["O", 0.1075, 0.0926, 0.8553], ["Si", 0.3303, 0.3706, 0.6877], ["O", 0.3164, 0.1658, 0.9659], ["O", 0.708, 0.7174, 0.7873], ["O", 0.7525, 0.253, 0.9264], ["O", 0.5171, 0.9233, 0.7149], ["O", 0.2411, 0.0411, 0.8134], ["Si", 0.8925, 0.0909, 0.698], ["Ca", 0.879, 0.093, 0.8529], ["Ca", 0.1964, 0.9089, 0.7579], ["O", 0.1373, 0.309, 0.6224], ["O", 0.6625, 0.3467, 0.9681], ["O", 0.5045, 0.4214, 0.6829], ["O", 0.2981, 0.8737, 0.8761], ["O", 0.0373, 0.925, 0.6677], ["O", 0.6748, 0.5298, 0.9231], ["Si", 0.56, 0.1385, 0.6463], ["O", 0.7434, 0.6245, 0.8393], ["O", 0.2969, 0.2073, 0.7686], ["Si", 0.66, 0.3411, 0.7939], ["O", 0.7142, 0.8216, 0.9659], ["Si", 0.0089, 0.7998, 0.6453], ["Si", 0.1305, 0.041, 0.6943], ["Si", 0.0451, 0.8107, 0.9313], ["O", 0.632, 0.0629, 0.6653], ["O", 0.9536, 0.8915, 0.8155], ["O", 0.4718, 0.0131, 0.6223], ["O", 0.5112, 0.2484, 0.9252]]}, "definitions": "The barrier for holes is the channel's valence edge less the insulator's, and that for electrons is the insulator's conduction edge less the channel's. By our own rule, the glass's valence edge passes over one filled level for every 20 anions, which in oxides usually puts it 0.2 to 0.7 eV under the highest, and with nitrogen can put it further. Its conduction edge passes over up to as many empty levels that are spread over fewer than ten atoms.", "run_times": ["r²SCAN and HSE06 on the channel's crystal (8 atoms): 8 s on 16 vCPUs (Intel Xeon).", "melt, quench and vibrations of the glass with PET-MAD, 6 runs (116 atoms): 1,632 to 4,626 s each on 4 vCPUs (AMD EPYC, Intel Xeon).", "r²SCAN relaxation of the glass in the DFT code, 6 runs (116 atoms): 121 to 606 s each on 16 vCPUs (AMD EPYC, Intel Xeon).", "levels of the glass in the DFT code, once with HSE06 and twice with dielectric-dependent PBE0, 6 runs (116 atoms): 192 to 542 s each on 16 vCPUs (AMD EPYC, Intel Xeon).", "melt and quench of the insulator on the channel with PET-MAD, 10 runs (290 atoms): 1,148 to 2,183 s each on 16 vCPUs (AMD EPYC, Intel Xeon).", "r²SCAN relaxation of the stack in the DFT code, 10 runs (386 atoms): 177 to 336 s each on 16 vCPUs (AMD EPYC, Intel Xeon)."]}